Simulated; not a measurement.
{"formula": "KCoTiO4", "space_group": "I-4", "property": "relaxed structure and formation energy", "method": {"name": "r²SCAN+U (U = 2.3 eV on Co and 1.4 eV on Ti)", "program": "dft", "known_error": "On oxides and halides with a U in our tests, it missed measured formation enthalpies by 0.03 eV per atom and volumes by 1% on average. Its competing phases and elements may have used any of our builds. Put on one zero, their energies agreed within 0.13 meV per atom in nine of ten, but about one magnetic run in fifty ended in another state."}, "notes": ["A learned potential took the relaxation's first steps, and DFT finished it. No distortion of lower symmetry was looked for, except any that an order of spins or orbitals brings, so the crystal may be unstable against one.", "The hull is built from a list of measured and predicted phases of these elements, in the same method. Most of those were relaxed by a learned potential and then loosely by DFT, which in a few left the potential's cell as it was.", "The energies of the metals with a U, and of O₂, F₂ and Cl₂, each have a shift that is fitted to measured formation enthalpies.", "The formation energy is relative to bcc K, Co's fitted energy, Ti's fitted energy and O₂'s fitted energy.", "Our list of phases has no other structure of this formula, so none was compared.", "Its gap is called direct or indirect in the zone of the magnetic cell, which is twice as large as the crystal's primitive cell and folds its bands.", "In our tests on oxides, the gap in r²SCAN with a U missed measured ones by 0.5 eV on average, and was about as often too wide as too narrow.", "r²SCAN+U can choose the wrong magnetic order, or give one to a crystal that really has none."], "caution": "Some of these results are doubtful; see the notes after them.", "values": {"formation_energy_eV_per_atom": -2.19, "energy_above_hull_meV_per_atom": 125, "band_gap_eV": 1.48, "gap_is_direct": true, "least_direct_gap_eV": 1.48, "density_g_per_cm3": 2.9, "volume_Å3_per_atom": 17.18, "magnetic_order": "antiferromagnetic", "kind_of_order_is_decided_in_this_method": true, "net_moment_μB_per_formula_unit": 0.0, "dimensions_of_bonding": 3, "is_polar": false, "nearest_neighbours_Å": {"Ti–O": 1.82, "Co–O": 1.84, "K–O": 2.82}, "neighbours": {"K": "8 O (4 at 2.82 and 4 at 3.10 Å)", "Co": "4 O at 1.84 Å [CoO₄ tetrahedron, angles 102 to 125°]", "Ti": "4 O at 1.82 Å [TiO₄ tetrahedron]", "O": "1 Ti at 1.82 Å, 1 Co at 1.84 Å (Ti–O–Co 136°) and 2 K at 2.82 and 3.10 Å"}, "shortest_distances_of_other_pairs_Å": {"K–Co": 3.4, "Co–Ti": 3.4, "K–Ti": 3.75}, "lowest_mixture_of_other_formulas": [{"formula": "K2Ti3O7", "space_group": "P2_1/m", "share_of_atoms": 0.514, "formation_energy_eV_per_atom": -3.028, "structure_is_by_analogy": true}, {"formula": "Co3O4", "space_group": "Fd-3m", "share_of_atoms": 0.2, "formation_energy_eV_per_atom": -1.309, "structure_is_from": "the Materials Project"}, {"formula": "KCo2O4", "space_group": "Pmmn", "share_of_atoms": 0.2, "formation_energy_eV_per_atom": -1.343, "structure_is_from": "the Materials Project"}, {"formula": "K2TiO3", "space_group": "Cmcm", "share_of_atoms": 0.086, "formation_energy_eV_per_atom": -2.654, "structure_is_from": "the Materials Project"}], "energy_above_that_mixture_meV_per_atom": 125}, "structure": {"cell": {"a": 5.665, "c": 7.496}, "sites": [["K", "2a", 0, 0, 0], ["Co", "2c", 0, 0.5, 0.25], ["Ti", "2b", 0, 0, 0.5], ["O", "8g", 0.1189, 0.2365, 0.3627]], "relaxed_in": "r²SCAN+U (U = 2.3 eV on Co and 1.4 eV on Ti)", "before_relaxation": {"source": "a calculated one from the Alexandria database", "space_group": "I-4", "cell": {"a": 5.728, "c": 7.702}, "sites": [["K", "2a", 0, 0, 0], ["Co", "2c", 0, 0.5, 0.25], ["Ti", "2b", 0, 0, 0.5], ["O", "8g", 0.1105, 0.239, 0.3652]]}}, "notes_on_the_results": {"notes": ["Through its 4 O, Co shares corners with 4 Ti. Through its 4 O, Ti shares corners with 4 Co. That count leaves out K.", "Occupations of the d shells' natural orbitals, out of 1 for each spin, with U = 2.3 eV on Co and 1.4 eV on Ti: Co, majority 0.99 × 5 and minority 0.99, 0.36, 0.21 × 2, 0.20; Ti, 0.26, 0.25, 0.24, 0.20, 0.18 in both spins.", "The electrons with a U may settle in several states, and this is the lowest that a search found in this cell."]}, "run_times": {"relaxation_and_ground_state": ["The learned potential PET-OMat, first guess at the structure, which DFT may not use (7 atoms): 11 s on 4 vCPUs (AMD EPYC).", "r²SCAN+U single point, 12 runs: from 9 s (7 atoms, 75 k-points, light settings) to 49 s (14 atoms, 36 k-points, spin-polarised, light settings) on 4 vCPUs (Intel Xeon), summing to 5.0 min.", "r²SCAN+U single point (14 atoms, 48 k-points, spin-polarised, light settings): 17 s on 16 vCPUs (Intel Xeon).", "r²SCAN+U search for the lowest filling of the orbitals, 2 runs (spin-polarised, light settings): 25 s (14 atoms, 12 k-points) and 65 s (7 atoms, 3×3×3 k-mesh) on 4 vCPUs (Intel Xeon).", "r²SCAN+U relaxation, 2 runs (7 atoms, spin-polarised): 40 s (75 k-points, 4 steps) and 52 s (4×4×4 k-mesh, 8 steps) on 4 vCPUs (Intel Xeon).", "r²SCAN+U relaxation, 3 runs (spin-polarised): from 29 s (7 atoms, 300 k-points, 2 steps) to 49 s (14 atoms, 150 k-points, 4 steps) on 16 vCPUs (Intel Xeon), summing to 1.9 min.", "r²SCAN+U single point with band energies, 3 runs (14 atoms, 150 k-points, spin-polarised): from 34 s (bands at 21 k-points) to 55 s (bands at 100 k-points) on 16 vCPUs (Intel Xeon), summing to 2.1 min.", "Together these used 1.7 vCPU-hours."]}}